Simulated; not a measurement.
{"formula": "C12H12AgN3O5", "space_group": "P-1", "property": "electric field gradients and quadrupole couplings", "method": {"name": "r²SCAN+rVV10", "program": "dft", "known_error": "In our tests on 74 crystals, 83 quadrupole couplings of various elements lay typically 10% from the measured ones, and within 25% four times in five, though small ones can be far off."}, "notes": ["The gradients are for atoms at rest. Vzz is the tensor's principal value of largest size. A coupling is the size of eQVzz/h, for the isotope's tabulated quadrupole moment Q (Stone, IAEA, INDC(NDS)-0833, 2021). A site's number counts its element's sites in the structure's order.", "Our tests had no ²H, and no ¹⁴N in a molecule. Where water or a CH₃, NH₃ or NH₄ group turns, a measured coupling is an average, and can be far smaller.", "The remaining notes are on the crystal's structure and ground state.", "r²SCAN+rVV10 puts Cu's and Ag's filled d levels too high, so such a compound's gap is typically 0.6 to 1.1 eV too narrow, and can close."], "caution": "Some of these results are doubtful; see the notes after them.", "values": {"sites": {"Ag": {"Vzz_1e21_V_per_m2": 13.9, "asymmetry": 0.3}, "C1": {"Vzz_1e21_V_per_m2": 3.31, "asymmetry": 0.15}, "C2": {"Vzz_1e21_V_per_m2": 3.26, "asymmetry": 0.14}, "C3": {"Vzz_1e21_V_per_m2": 2.3, "asymmetry": 0.78}, "C4": {"Vzz_1e21_V_per_m2": 3.26, "asymmetry": 0.17}, "C5": {"Vzz_1e21_V_per_m2": -3.53, "asymmetry": 0.26}, "C6": {"Vzz_1e21_V_per_m2": 3.26, "asymmetry": 0.16}, "C7": {"Vzz_1e21_V_per_m2": 2.31, "asymmetry": 0.75}, "C8": {"Vzz_1e21_V_per_m2": 2.47, "asymmetry": 0.41}, "C9": {"Vzz_1e21_V_per_m2": 4.79, "asymmetry": 0.17}, "C10": {"Vzz_1e21_V_per_m2": 4.88, "asymmetry": 0.14}, "C11": {"Vzz_1e21_V_per_m2": -3.37, "asymmetry": 0.25}, "C12": {"Vzz_1e21_V_per_m2": 2.95, "asymmetry": 0.44}, "O1": {"Vzz_1e21_V_per_m2": 21.9, "asymmetry": 0.57, "isotope": "17O", "quadrupole_coupling_size_MHz": 13.5, "highest_NQR_line_MHz": 3.84}, "O2": {"Vzz_1e21_V_per_m2": 16.0, "asymmetry": 0.68, "isotope": "17O", "quadrupole_coupling_size_MHz": 9.9, "highest_NQR_line_MHz": 2.76}, "O3": {"Vzz_1e21_V_per_m2": 21.3, "asymmetry": 0.97, "isotope": "17O", "quadrupole_coupling_size_MHz": 13.2, "highest_NQR_line_MHz": 3.5}, "O4": {"Vzz_1e21_V_per_m2": 20.9, "asymmetry": 0.92, "isotope": "17O", "quadrupole_coupling_size_MHz": 12.9, "highest_NQR_line_MHz": 3.47}, "O5": {"Vzz_1e21_V_per_m2": 16.0, "asymmetry": 0.72, "isotope": "17O", "quadrupole_coupling_size_MHz": 9.93, "highest_NQR_line_MHz": 2.75}, "N1": {"Vzz_1e21_V_per_m2": -5.46, "asymmetry": 0.74, "Vzz_axis": "at 47° to its shortest bond (to C)", "isotope": "14N", "quadrupole_coupling_size_MHz": 2.7, "highest_NQR_line_MHz": 2.52}, "N2": {"Vzz_1e21_V_per_m2": 0.6, "asymmetry": 0.49, "Vzz_axis": "towards a neighbouring O", "isotope": "14N", "quadrupole_coupling_size_MHz": 0.295, "highest_NQR_line_MHz": 0.258}, "N3": {"Vzz_1e21_V_per_m2": -4.71, "asymmetry": 0.81, "Vzz_axis": "at 46° to its shortest bond (to C)", "isotope": "14N", "quadrupole_coupling_size_MHz": 2.33, "highest_NQR_line_MHz": 2.22}, "H1": {"Vzz_1e21_V_per_m2": 2.77, "asymmetry": 0.05, "isotope": "2H", "quadrupole_coupling_size_MHz": 0.192, "highest_NQR_line_MHz": 0.146}, "H2": {"Vzz_1e21_V_per_m2": 2.86, "asymmetry": 0.05, "isotope": "2H", "quadrupole_coupling_size_MHz": 0.198, "highest_NQR_line_MHz": 0.151}, "H3": {"Vzz_1e21_V_per_m2": 2.72, "asymmetry": 0.04, "isotope": "2H", "quadrupole_coupling_size_MHz": 0.188, "highest_NQR_line_MHz": 0.143}, "H4": {"Vzz_1e21_V_per_m2": 2.82, "asymmetry": 0.05, "isotope": "2H", "quadrupole_coupling_size_MHz": 0.195, "highest_NQR_line_MHz": 0.149}, "H5": {"Vzz_1e21_V_per_m2": 2.73, "asymmetry": 0.06, "isotope": "2H", "quadrupole_coupling_size_MHz": 0.188, "highest_NQR_line_MHz": 0.144}, "H6": {"Vzz_1e21_V_per_m2": 2.7, "asymmetry": 0.07, "isotope": "2H", "quadrupole_coupling_size_MHz": 0.187, "highest_NQR_line_MHz": 0.143}, "H7": {"Vzz_1e21_V_per_m2": 2.88, "asymmetry": 0.03, "isotope": "2H", "quadrupole_coupling_size_MHz": 0.199, "highest_NQR_line_MHz": 0.151}, "H8": {"Vzz_1e21_V_per_m2": 2.64, "asymmetry": 0.08, "isotope": "2H", "quadrupole_coupling_size_MHz": 0.182, "highest_NQR_line_MHz": 0.14}, "H9": {"Vzz_1e21_V_per_m2": 2.65, "asymmetry": 0.06, "isotope": "2H", "quadrupole_coupling_size_MHz": 0.183, "highest_NQR_line_MHz": 0.14}, "H10": {"Vzz_1e21_V_per_m2": 2.77, "asymmetry": 0.04, "isotope": "2H", "quadrupole_coupling_size_MHz": 0.192, "highest_NQR_line_MHz": 0.146}, "H11": {"Vzz_1e21_V_per_m2": 2.71, "asymmetry": 0.05, "isotope": "2H", "quadrupole_coupling_size_MHz": 0.187, "highest_NQR_line_MHz": 0.142}, "H12": {"Vzz_1e21_V_per_m2": 2.75, "asymmetry": 0.08, "isotope": "2H", "quadrupole_coupling_size_MHz": 0.19, "highest_NQR_line_MHz": 0.146}}}, "structure": {"cell": {"a": 6.6, "b": 8.519, "c": 11.607, "alpha": 74.53, "beta": 87.52, "gamma": 74.9}, "sites": [["Ag", "2i", 0.2003, 0.0258, 0.3654], ["C", "2i", -0.0135, -0.0091, 0.1218], ["C", "2i", 0.0488, 0.633, 0.531], ["C", "2i", 0.0771, 0.4585, 0.3954], ["C", "2i", 0.1252, 0.5921, 0.4271], ["C", "2i", 0.1513, 0.4188, 0.2836], ["C", "2i", 0.1906, 0.936, 0.9522], ["C", "2i", 0.1789, 0.9266, 0.0744], ["C", "2i", 0.2077, 0.3158, 0.1255], ["C", "2i", 0.3066, 0.4645, 0.106], ["C", "2i", 0.3127, 0.3292, 0.7995], ["C", "2i", 0.3672, 0.8478, 0.1513], ["C", "2i", 0.394, 0.243, 0.6999], ["O", "2i", 0.179, 0.9843, 0.574], ["O", "2i", 0.2441, 0.5292, 0.2096], ["O", "2i", 0.3748, 0.8251, 0.7289], ["O", "2i", 0.4724, 0.8084, 0.5503], ["O", "2i", 0.4712, 0.2474, 0.8952], ["N", "2i", 0.1266, 0.2957, 0.2467], ["N", "2i", 0.3456, 0.8702, 0.6189], ["N", "2i", 0.3934, 0.8588, 0.2574], ["H", "2i", -0.0273, -0.0161, 0.2164], ["H", "2i", 0.0861, 0.7367, 0.5552], ["H", "2i", 0.0782, 0.339, 0.0621], ["H", "2i", 0.2218, 0.6642, 0.3703], ["H", "2i", 0.2482, 0.5674, 0.0267], ["H", "2i", 0.1634, 0.3084, 0.835], ["H", "2i", 0.3382, 0.887, 0.914], ["H", "2i", 0.3051, 0.4638, 0.7745], ["H", "2i", 0.3005, 0.1607, 0.686], ["H", "2i", 0.3218, 0.2006, 0.1192], ["H", "2i", 0.4018, 0.3325, 0.6139], ["H", "2i", 0.4772, 0.4257, 0.1076]], "relaxed_in": "r²SCAN+rVV10", "starting_structure": "a measured one from the Crystallography Open Database"}, "ground_state": {"method": "r²SCAN+rVV10", "program": "dft", "energy_above_hull_meV_per_atom": 376, "magnetic_order": "none"}, "notes_on_the_results": {"notes": ["By Löwdin's projections, N1's p orbital along the axis of Vzz holds 1.54 electrons, and the two across it 1.22 each on average; N2's p orbital along the axis of Vzz holds 0.98 electrons, and the two across it 1.07 each on average; N3's p orbital along the axis of Vzz holds 1.52 electrons, and the two across it 1.22 each on average. These counts move charge from anions to cations, so they compare only between sites with like neighbours, and to about 0.03 electron. In our tests such counts followed large changes of a gradient, but not always those of about 10%.", "Where the asymmetry is near 1, Vzz's sign and axis say little.", "The remaining notes are on the crystal's structure and ground state.", "The crystal's relaxation moved far from the starting structure.", "Its volume ends 6% smaller and its cell's a ends 7% shorter than in the measured structure from which it began. The calculation leaves out thermal and zero-point expansion."]}, "run_times": {"this_property": ["r²SCAN+rVV10 single point with electric field gradients (66 atoms, 72 k-points): 36 s on 16 vCPUs (AMD EPYC).", "r²SCAN+rVV10 single point (66 atoms, 72 k-points): 42 s on 16 vCPUs (AMD EPYC).", "Together these used 21 vCPU-minutes."]}}